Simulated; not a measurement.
{"material": "amorphous SiO₂/largely crystalline HfO₂ with an oxide layer of 75% Y and 25% Rb", "family": "dipole layers between amorphous silica and largely crystalline hafnia", "design": {"dopant": "Y", "codopant": "Rb", "share": 25}, "added_cations_1e14_per_cm2": {"Rb": 1.81, "Y": 5.44}, "method": "Learned potentials made this structure. NEP89 quenched the two films, and PET-MAD relaxed them, and then, with every mass set to 25 u, melted the middle of the stack at 5000 K, held it at 3200 K for 4.5 ps, cooled it to 1400 K in 9 ps and then to 100 K, and relaxed it. r²SCAN at 500 eV (PAW, Γ point, dipole correction) then relaxed it for up to 12 steps, towards 0.12 eV/Å. Atoms tagged 0 stayed where the potentials put them, and those tagged 2 moved as one body. The undoped stacks' and crystalline oxides' values were calculated beforehand in the DFT code, with the same PAW files. A threshold shift is the vacuum step of a blank, which is the same stack with a layer of HfO₂, less this stack's.", "check_against_measurements": "This method missed its check: for six elements, differences between mean shifts were 0.32 V off, where 0.25 was allowed and predicting no change gives 0.44. That supports a large change's direction, and not its size. The other quantities are unchecked. No measured shift was compared for Rb. Measured with Y alone, in other stacks: −0.14 V for 0.1 nm of its oxide, and −0.22 V for 0.7 nm (Zheng et al., IEEE Transactions on Electron Devices, 2022).", "limits": "There is no silicon channel, gate metal or fixed charge, and the layer was put at the interface by hand. The potentials have no explicit long-range electrostatics. PET-MAD's energies favour large dipoles more than r²SCAN's do, so it probably exaggerates differences between layers. The slab's free faces can set its gap. The melt's height is fixed by an assumed volume for each oxide, which the added thickness mostly repeats.", "note": "This is one small glass. Its step scatters from glass to glass by 0.6 to 1.2 V, depending on the layer, so only the mean of many is a prediction. A state's shares are as the DFT code divides it among the atoms, and another division would give other shares.", "zero_of_the_shifts": "The blank only adds HfO₂ to HfO₂, which should shift nothing, yet its vacuum step lies 0.26 ± 0.05 V from that of the stack with no layer, for an unknown cause. So the zero of these shifts is unsure by about that much, and those from the blank were mostly more negative than the measured ones.", "threshold_shift_of_all_cells_V": {"mean": -1.014, "standard_error": 0.09, "cells": 125, "mean_from_the_stack_with_no_layer": -0.749}, "r2SCAN": {"vacuum_step_hafnia_less_silica_eV": -1.239, "slab_gap_eV": 3.483, "highest_filled_state_shares": {"O": 0.96, "Si": 0.0, "Hf": 0.03, "Y": 0.01, "Rb": 0.0}, "lowest_empty_state_shares": {"O": 0.47, "Si": 0.0, "Hf": 0.5, "Y": 0.02, "Rb": 0.0}, "threshold_shift_V": -0.051, "largest_force_left_eV_per_angstrom": 0.107, "dopants": {"Rb": {"effective_coordination_number": 7.39, "oxygen_bond_angstrom": 3.217, "share_of_its_oxygens_on_Si": 0.61, "share_of_its_oxygens_on_Hf": 0.39}, "Y": {"effective_coordination_number": 5.28, "oxygen_bond_angstrom": 2.268, "share_of_its_oxygens_on_Si": 0.1, "share_of_its_oxygens_on_Hf": 0.9}}, "Si_O_Si_bridges": 46, "oxygens_on_one_Si": 4, "O_O_bonds": 0}, "structure_from_the_learned_potentials": {"cell_angstrom": [10.5, 10.5, 30.0], "elements": "O Si O Si O O O Si Si Si Si O O O O O O O Si O O O O O O O O Si Si O O O Si Si Si Si O O O O O Si O Si Si O O Si O O O Si Si Si O O Si O O O O O O O O O O Si Si O O Si O O O Hf Hf O O O O Hf Hf O O Hf O O O Hf Hf O Hf O O O O O O Hf Hf Hf O Hf Hf O O O O O O O O O Hf Hf Hf O O O O Hf Hf O O O Hf O O Hf O Hf Hf O Hf O O O O Hf O O O O O O Y O O Y Y O Rb Y O Y O O O O Y Rb", "tags": "000111001000100001110011001000101100001100001110000111111100111110111110122111221122221221111121112222111211111111122221222222111121212122122222111111111111111111", "positions_angstrom": [[5.39, 8.342, 6.12], [2.246, 3.444, 6.204], [2.34, 6.485, 8.188], [2.256, 8.998, 11.806], [9.026, 5.382, 10.912], [7.609, 7.316, 12.639], [1.194, 2.421, 5.486], [0.856, 8.887, 6.702], [7.652, 4.77, 10.328], [4.861, 2.137, 6.818], [2.404, 6.354, 6.559], [0.125, 1.775, 7.811], [9.728, 9.564, 10.561], [1.341, 10.381, 6.265], [5.27, 7.155, 8.435], [6.27, 3.005, 6.83], [5.158, 4.375, 8.678], [3.04, 3.88, 10.073], [1.735, 1.406, 11.51], [5.213, 6.658, 13.125], [3.773, 2.955, 5.911], [7.704, 4.504, 8.714], [8.746, 10.138, 12.972], [3.383, 5.393, 12.111], [3.962, 6.274, 6.19], [1.108, 8.76, 8.3], [2.352, 8.18, 10.414], [6.443, 4.4, 7.683], [5.823, 9.786, 6.733], [7.312, 9.922, 6.144], [7.315, 10.377, 10.768], [1.628, 7.661, 5.964], [3.566, 6.677, 13.106], [6.321, 2.935, 12.027], [0.986, 2.712, 8.791], [5.941, 8.342, 9.291], [6.418, 5.698, 6.691], [5.719, 9.681, 8.362], [2.673, 0.083, 11.69], [0.766, 9.001, 12.491], [4.353, 1.982, 8.369], [0.433, 1.247, 6.308], [5.031, 0.62, 6.26], [8.786, 10.09, 6.697], [10.092, 10.042, 12.068], [5.524, 8.122, 10.856], [3.295, 8.234, 12.727], [1.553, 7.498, 9.201], [9.752, 8.802, 6.434], [9.444, 0.815, 5.845], [1.853, 4.984, 5.868], [2.5, 4.188, 11.567], [0.017, 5.184, 10.396], [6.263, 7.004, 11.856], [0.274, 1.038, 12.13], [2.382, 2.703, 12.292], [7.193, 10.497, 12.405], [5.124, 2.716, 10.903], [0.121, 3.906, 9.438], [8.699, 10.322, 8.313], [7.596, 8.225, 9.352], [6.453, 5.724, 10.84], [6.1, 3.914, 13.261], [0.357, 6.615, 9.778], [1.555, 1.728, 9.948], [2.088, 3.343, 7.802], [0.978, 4.787, 11.644], [8.343, 9.627, 9.721], [4.419, 3.192, 9.504], [7.588, 3.347, 11.091], [6.755, 1.523, 12.695], [5.295, 6.881, 6.833], [4.026, 4.718, 15.764], [7.798, 0.518, 24.51], [7.47, 9.268, 22.696], [7.854, 3.635, 17.985], [9.722, 8.863, 20.496], [7.352, 1.809, 18.777], [10.239, 0.523, 24.459], [4.941, 9.274, 22.5], [0.453, 6.446, 16.938], [4.289, 3.704, 17.557], [1.107, 4.018, 22.985], [2.547, 4.016, 24.512], [4.988, 7.522, 24.458], [8.944, 5.768, 24.085], [10.453, 5.808, 19.554], [7.798, 4.018, 24.514], [2.22, 2.268, 22.698], [8.336, 1.717, 20.56], [8.965, 7.112, 17.181], [8.331, 7.534, 20.796], [2.339, 5.865, 16.192], [6.783, 0.521, 20.943], [2.548, 0.517, 24.511], [6.342, 3.692, 16.708], [8.087, 5.654, 18.468], [8.15, 6.229, 15.582], [7.47, 2.269, 22.698], [3.692, 5.767, 24.086], [3.693, 9.266, 24.085], [6.357, 4.019, 22.987], [5.166, 5.611, 18.232], [8.611, 5.584, 20.47], [1.438, 7.167, 18.868], [2.22, 9.268, 22.697], [4.203, 1.774, 17.156], [10.072, 8.402, 18.549], [5.117, 7.728, 19.953], [9.442, 0.272, 19.793], [4.07, 0.476, 19.789], [1.437, 3.633, 20.858], [6.622, 4.63, 20.754], [1.454, 0.149, 16.51], [2.791, 2.135, 20.538], [1.107, 0.518, 22.986], [8.944, 2.268, 24.087], [10.239, 4.023, 24.456], [10.193, 2.275, 22.501], [0.967, 7.933, 20.863], [7.798, 7.518, 24.511], [1.108, 7.518, 22.983], [8.943, 9.268, 24.086], [2.548, 7.516, 24.51], [10.192, 9.277, 22.5], [10.191, 5.777, 22.5], [5.265, 7.649, 17.664], [3.063, 7.18, 17.362], [2.288, 4.372, 17.558], [4.731, 5.638, 20.173], [2.22, 5.766, 22.697], [2.92, 0.31, 17.825], [6.357, 7.518, 22.986], [1.706, 0.473, 21.055], [6.357, 0.517, 22.985], [5.715, 7.319, 15.752], [7.47, 5.767, 22.699], [10.239, 7.523, 24.456], [4.583, 9.566, 17.516], [3.693, 2.267, 24.087], [4.942, 2.274, 22.503], [4.988, 4.022, 24.458], [4.989, 0.519, 24.458], [4.941, 5.776, 22.502], [6.256, 9.643, 13.356], [9.043, 8.875, 16.076], [7.424, 8.255, 14.61], [4.091, 3.646, 19.662], [2.108, 9.149, 18.822], [10.122, 10.29, 17.365], [3.259, 9.076, 20.648], [9.528, 3.122, 17.225], [9.372, 4.266, 13.767], [6.029, 5.188, 15.074], [2.551, 6.435, 14.3], [6.067, 10.458, 18.903], [1.862, 1.853, 18.79], [8.991, 3.532, 19.963], [2.88, 6.427, 20.013], [7.088, 8.484, 18.003], [0.598, 3.756, 18.808], [4.266, 0.836, 14.412]]}, "structure_after_r2SCAN": {"cell_angstrom": [10.5, 10.5, 30.0], "elements": "O Si O Si O O O Si Si Si Si O O O O O O O Si O O O O O O O O Si Si O O O Si Si Si Si O O O O O Si O Si Si O O Si O O O Si Si Si O O Si O O O O O O O O O O Si Si O O Si O O O Hf Hf O O O O Hf Hf O O Hf O O O Hf Hf O Hf O O O O O O Hf Hf Hf O Hf Hf O O O O O O O O O Hf Hf Hf O O O O Hf Hf O O O Hf O O Hf O Hf Hf O Hf O O O O Hf O O O O O O Y O O Y Y O Rb Y O Y O O O O Y Rb", "tags": "000111001000100001110011001000101100001100001110000111111100111110111110122111221122221221111121112222111211111111122221222222111121212122122222111111111111111111", "positions_angstrom": [[5.39, 8.342, 6.12], [2.246, 3.444, 6.204], [2.34, 6.485, 8.188], [2.322, 8.955, 11.792], [9.044, 5.318, 10.935], [7.687, 7.39, 12.502], [1.194, 2.421, 5.486], [0.856, 8.887, 6.702], [7.678, 4.723, 10.334], [4.861, 2.137, 6.818], [2.404, 6.354, 6.559], [0.125, 1.775, 7.811], [9.775, 9.53, 10.526], [1.341, 10.381, 6.265], [5.27, 7.155, 8.435], [6.27, 3.005, 6.83], [5.158, 4.375, 8.678], [3.07, 3.891, 10.073], [1.814, 1.374, 11.47], [5.335, 6.646, 13.079], [3.773, 2.955, 5.911], [7.704, 4.504, 8.714], [8.856, 10.165, 12.955], [3.446, 5.362, 12.133], [3.962, 6.274, 6.19], [1.108, 8.76, 8.3], [2.408, 8.162, 10.386], [6.443, 4.4, 7.683], [5.823, 9.786, 6.733], [7.312, 9.922, 6.144], [7.347, 10.267, 10.81], [1.628, 7.661, 5.964], [3.693, 6.637, 13.132], [6.324, 2.794, 11.944], [0.986, 2.712, 8.791], [5.941, 8.342, 9.291], [6.418, 5.698, 6.691], [5.719, 9.681, 8.362], [2.748, 0.044, 11.649], [0.83, 8.969, 12.456], [4.353, 1.982, 8.369], [0.433, 1.247, 6.308], [5.031, 0.62, 6.26], [8.786, 10.09, 6.697], [10.162, 10.011, 12.028], [5.525, 8.107, 10.84], [3.33, 8.172, 12.737], [1.553, 7.498, 9.201], [9.752, 8.802, 6.434], [9.444, 0.815, 5.845], [1.853, 4.984, 5.868], [2.548, 4.176, 11.576], [0.043, 5.166, 10.436], [6.332, 6.995, 11.789], [0.353, 1.007, 12.079], [2.445, 2.669, 12.269], [7.277, 10.382, 12.464], [5.126, 2.589, 10.836], [0.121, 3.906, 9.438], [8.699, 10.322, 8.313], [7.599, 8.203, 9.31], [6.482, 5.689, 10.815], [6.007, 3.764, 13.152], [0.381, 6.603, 9.818], [1.611, 1.724, 9.915], [2.088, 3.343, 7.802], [1.023, 4.755, 11.659], [8.369, 9.586, 9.719], [4.424, 3.181, 9.491], [7.586, 3.271, 11.038], [6.787, 1.418, 12.655], [5.295, 6.881, 6.833], [3.881, 4.111, 15.635], [7.79, -0.148, 24.363], [7.462, 8.602, 22.549], [7.766, 3.057, 17.888], [9.648, 8.236, 20.387], [7.322, 1.21, 18.67], [10.231, -0.143, 24.312], [4.933, 8.608, 22.353], [0.391, 5.903, 16.773], [4.177, 3.165, 17.456], [1.099, 3.352, 22.838], [2.539, 3.35, 24.365], [4.98, 6.856, 24.311], [8.936, 5.102, 23.938], [10.44, 5.127, 19.433], [7.79, 3.352, 24.367], [2.212, 1.602, 22.55], [8.34, 1.082, 20.422], [8.855, 6.547, 17.057], [8.299, 6.877, 20.723], [2.287, 5.39, 16.071], [6.825, -0.164, 20.806], [2.54, -0.149, 24.364], [6.266, 3.144, 16.602], [8.034, 5.061, 18.378], [8.02, 5.732, 15.438], [7.462, 1.603, 22.551], [3.684, 5.101, 23.939], [3.685, 8.6, 23.938], [6.349, 3.353, 22.84], [5.105, 5.001, 18.112], [8.581, 4.94, 20.36], [1.351, 6.491, 18.777], [2.212, 8.602, 22.55], [4.2, 1.234, 17.019], [9.972, 7.663, 18.496], [5.151, 7.099, 19.839], [9.44, -0.361, 19.639], [4.05, -0.117, 19.647], [1.405, 2.988, 20.723], [6.604, 3.978, 20.594], [1.567, -0.354, 16.258], [2.761, 1.504, 20.403], [1.099, -0.148, 22.839], [8.936, 1.602, 23.94], [10.231, 3.357, 24.308], [10.185, 1.609, 22.354], [0.918, 7.316, 20.71], [7.79, 6.852, 24.364], [1.1, 6.852, 22.836], [8.935, 8.602, 23.939], [2.54, 6.85, 24.362], [10.184, 8.611, 22.353], [10.183, 5.111, 22.353], [5.21, 7.05, 17.614], [3.013, 6.59, 17.337], [2.209, 3.906, 17.511], [4.692, 5.039, 20.074], [2.212, 5.1, 22.55], [2.951, -0.238, 17.637], [6.349, 6.852, 22.838], [1.7, -0.187, 20.901], [6.349, -0.149, 22.838], [5.59, 6.805, 15.682], [7.462, 5.101, 22.552], [10.231, 6.857, 24.309], [4.543, 8.95, 17.487], [3.685, 1.601, 23.94], [4.934, 1.608, 22.356], [4.98, 3.356, 24.311], [4.981, -0.147, 24.31], [4.933, 5.11, 22.355], [6.388, 9.558, 13.488], [9.056, 8.318, 16.002], [7.294, 7.859, 14.615], [4.03, 3.062, 19.56], [1.872, 8.641, 18.576], [10.391, 9.511, 17.308], [3.152, 8.477, 20.444], [9.423, 2.679, 17.04], [9.357, 3.379, 14.018], [5.935, 4.729, 15.074], [2.812, 6.33, 14.401], [6.076, 9.855, 18.798], [1.841, 1.249, 18.636], [8.977, 2.899, 19.835], [2.884, 5.934, 19.946], [7.082, 7.84, 17.818], [0.54, 3.108, 18.658], [4.276, 0.801, 14.266]]}, "run_times": ["melt and quench of 2 cells with the learned potential PET-MAD, 64 runs (162 atoms): 2,376 to 4,956 s each on 4 vCPUs (AMD EPYC, Intel Xeon).", "r²SCAN relaxation, 126 runs (162 atoms): 130 to 880 s each on 16 vCPUs (AMD EPYC, Intel Xeon).", "HSE06 single point, 4 runs (162 atoms): 788 to 1,684 s each on 16 vCPUs (Intel Xeon)."]}